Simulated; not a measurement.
{"formula": "SrLaRu2Si2", "space_group": "P4mm", "property": "orbital make-up of the electronic states", "method": {"name": "r²SCAN, with Löwdin's projections of the states", "program": "our DFT code", "known_error": "In our tests on 61 crystals, our DFT code and VASP agreed within 0.05 eV on a centre and 1 point on a share nine times in ten, but another choice of orbitals often changes a share by 10 to 60% of itself, and typically moves a centre by 0.1 eV, or by 0.3 for an early metal's d and 0.7 for a metal's p."}, "notes": ["Our DFT code projects the states on free atoms' orbitals, made orthogonal by Löwdin's method, and our own script averages over energy, so counts and shares are approximate.", "A shell's centre is the mean energy of the middle 80% of its filled states, over all its element's atoms, and its marks are the means around their 10% and 90% points. Its count includes its share of the bonds, so a formally empty shell has one too.", "Energies are from the Fermi level, and states are counted down to −12 eV, or −17 for La 5d and Si 3p. A shell may have gaps between its marks, so its centre is a mean and needn't be a level. Weight in a distant band can pull a mark far out, and the centre too.", "Densities of states are of both spins, and are converged to about 5%, except beside narrow peaks and in dips. Those at the Fermi level are averaged over about 0.1 eV, so beside a steep edge they take in its tail.", "The rest of the states lies in shells that aren't named, such as most elements' outer s, or in no orbital, as between the atoms. Most metals' empty p shells aren't projected on, so their neighbours' counts and shares take in part of that weight.", "The empty d shell of Sr is projected on for the shares, and not for the counts.", "The d shells of Sr and La are wide enough to take in part of the neighbours' states, so their weight in the filled states and at the Fermi level can be too high.", "The f shell of La is empty in the free atom, so its count is mixed in from other states, and its weight in the filled states and at the Fermi level depends much on the projection."], "structure": {"cell": {"a": 4.264, "c": 7.435}, "sites": [["Sr", "1a", 0, 0, 0], ["La", "1b", 0.5, 0.5, 0.3805], ["Ru", "2c", 0.5, 0, 0.6746], ["Si", "1a", 0, 0, 0.5237], ["Si", "1b", 0.5, 0.5, 0.8266]], "relaxed_in": "r²SCAN", "starting_structure": "a calculated one from the Open Quantum Materials Database"}, "values": {"filled_shells": {"La 5d": {"electrons_per_atom": 2.2, "centre_eV": -2.26, "lower_mark_eV": -6.3, "upper_mark_eV": -0.4}, "La 4f": {"electrons_per_atom": 0.2, "centre_eV": -1.94, "lower_mark_eV": -4.7, "upper_mark_eV": -0.4}, "Ru 4d": {"electrons_per_atom": 7.5, "centre_eV": -2.64, "lower_mark_eV": -5.0, "upper_mark_eV": -1.0}, "Si 3p": {"electrons_per_atom": 2.9, "centre_eV": -3.17, "lower_mark_eV": -4.8, "upper_mark_eV": -1.0}}, "states_at_the_fermi_level_per_eV_per_atom": 0.6, "mean_states_per_eV_per_atom_in_ranges_from_the_fermi_level": {"−1.5 to 0 eV": 0.72, "−0.3 to 0 eV": 0.45, "0 to 0.3 eV": 0.81, "0 to 1.5 eV": 0.71}, "shares_at_the_fermi_level_percent": {"Sr 4d": 26, "La 5d": 24, "Ru 4d": 22, "Si 3p": 14, "La 4f": 2, "the rest": 12}, "states_at_the_fermi_level_per_eV_per_atom_of_its_element": {"Sr 4d": 0.94, "La 5d": 0.87, "La 4f": 0.059, "Ru 4d": 0.4, "Si 3p": 0.25}}, "ground_state": {"method": "r²SCAN", "program": "our DFT code", "energy_above_hull_meV_per_atom": 54, "magnetic_order": "none"}, "notes_on_the_results": {"notes": ["Within 1.5 eV of the Fermi level the density of states, per eV and atom and averaged over about 0.1 eV, is highest (1.77) at −1.30 eV. It stays above half of that from −1.48 to −1.07 eV. Within 1.5 eV of the Fermi level it is lowest (0.35) at −0.55 eV."]}, "run_times": {"this_property": ["Our DFT code, r²SCAN single point with density of states, 2 runs (6 atoms, 320 k-points, 2,304-point k-mesh for the density of states): 53 to 61 s each on 4 vCPUs (AMD EPYC).", "Of these, the runs added for the analysis of the shells (methods run: r²SCAN) used 4.1 vCPU-minutes.", "Of these, the runs added for the analysis of the Fermi level (methods run: r²SCAN) used 3.5 vCPU-minutes.", "A calculation may also rest on runs that weren't added for it."]}}